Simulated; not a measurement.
{"series": "Capture at the levels of C_Si–v_Si in SiGe, ordered as zinc blende (the real alloy is random)", "what_changes": "the charge", "about": "These values are gathered from the members' own records, and the series may have further members that aren't given here. A pair of members is compared in the methods that have both. The methods disagree on it if two put it in opposite orders, each by more than any stated margin, and it's otherwise too close to tell if one is within that margin. Signs are counted likewise. A percentage is null where the mean size is within the margin. Agreement between methods doesn't show that they're right.", "quantities": [{"quantity": "the level above the valence band, in eV", "methods_and_checks": ["DFT, in supercells of 120 to 224 sites, with the screened hybrid HSE06, r²SCAN with 1/ε∞ of exact exchange (DD-r²SCAN), the middle-range hybrid HISS and plain r²SCAN. Each has its own band edges and its own curves, along the line between the two charges' minima. A small v is a vacancy. HSE06's levels passed their lab check, missing 55 measured ones, mostly in Si, Ge and GaN, by 0.13 eV on average (10% of the gap), while HISS's and r²SCAN's failed it. HSE06's differences within a host missed by 0.14 eV, nearly their own mean size, its only three in oxides were about 0.4 eV too shallow, and no gate oxide or silicon nitride was checked."], "members": [{"member": "(+1/0)", "note": "Its own record has further notes. It's outside the gap in r²SCAN. The search for starts, in HSE06 or r²SCAN, met a state well under its own lowest C_Si–v_Si(0), at this charge or another, in which the host had rearranged further or another defect had formed. That state wasn't taken as a start.", "HSE06": 0.1, "r²SCAN": -0.05}, {"member": "(0/-1)", "note": "Its own record has further notes. The search for starts, in HSE06 or r²SCAN, met a state well under its own lowest C_Si–v_Si(0), at this charge or another, in which the host had rearranged further or another defect had formed. That state wasn't taken as a start.", "HSE06": 0.46, "DD-r²SCAN": 0.37, "r²SCAN": 0.27}, {"member": "(-1/-2)", "note": "Its own record has further notes."}]}, {"quantity": "the mean of the two charges' relaxation energies, in eV", "methods_and_checks": ["DFT, in supercells of 120 to 224 sites, with the screened hybrid HSE06, r²SCAN with 1/ε∞ of exact exchange (DD-r²SCAN), the middle-range hybrid HISS and plain r²SCAN. Each has its own band edges and its own curves, along the line between the two charges' minima. A small v is a vacancy. These missed their lab check: 20 in HSE06, mostly in GaN, were too large by 0.17 eV on average (53% of their mean), as an offset and not a factor, though changes within a host were good to 28%."], "members": [{"member": "(+1/0)", "note": "Its own record has further notes.", "HSE06": 0.12, "r²SCAN": 0.07}, {"member": "(0/-1)", "note": "Its own record has further notes.", "HSE06": 0.16, "DD-r²SCAN": 0.18, "r²SCAN": 0.1}, {"member": "(-1/-2)", "note": "Its own record has further notes.", "HSE06": 0.13, "DD-r²SCAN": 0.19, "r²SCAN": 0.1}], "agreement": {"margin": 0.03, "all methods": {"on_each_member's_sign": {"agree": 3, "disagree": 0}, "on_each_pair's_order": {"agree": 0, "disagree": 0, "too_close_to_tell": 3}}, "r²SCAN against HSE06": {"on_each_member's_sign": {"agree": 3, "disagree": 0}, "on_each_pair's_order": {"agree": 0, "disagree": 0, "too_close_to_tell": 3}, "mean_difference": -0.0467, "mean_absolute_difference_as_percent_of_the_mean_size": 34.1, "mean_absolute_difference_in_changes_between_members_as_percent_of_their_mean_size": null}, "DD-r²SCAN against HSE06": {"on_each_member's_sign": {"disagree": 0}, "on_each_pair's_order": {"agree": 0, "disagree": 0}, "mean_difference": 0.04, "mean_absolute_difference_as_percent_of_the_mean_size": 27.6, "mean_absolute_difference_in_changes_between_members_as_percent_of_their_mean_size": null}}}, {"quantity": "the classical barrier to capturing an electron, in eV, where the level is in the gap and the curves give one under 2.5", "methods_and_checks": ["DFT, in supercells of 120 to 224 sites, with the screened hybrid HSE06, r²SCAN with 1/ε∞ of exact exchange (DD-r²SCAN), the middle-range hybrid HISS and plain r²SCAN. Each has its own band edges and its own curves, along the line between the two charges' minima. A small v is a vacancy. These missed their lab check: half of 16 in HSE06 were 0.12 to 2.3 eV where the measured activation energy is under 0.09, so a high one doesn't show that the real capture is slow."], "members": [{"member": "(+1/0)", "note": "Its own record has further notes. HSE06's is not found, as too few points count."}, {"member": "(0/-1)", "note": "Its own record has further notes. HSE06's and r²SCAN's rest on an extended curve."}, {"member": "(-1/-2)", "note": "Its own record has further notes. DD-r²SCAN's and r²SCAN's rest on an extended curve.", "HSE06": 0.09, "DD-r²SCAN": 0.01, "r²SCAN": 0.03}]}, {"quantity": "the classical barrier to capturing a hole, in eV, where the level is in the gap and the curves give one under 2.5", "methods_and_checks": ["DFT, in supercells of 120 to 224 sites, with the screened hybrid HSE06, r²SCAN with 1/ε∞ of exact exchange (DD-r²SCAN), the middle-range hybrid HISS and plain r²SCAN. Each has its own band edges and its own curves, along the line between the two charges' minima. A small v is a vacancy. These missed their lab check: half of 16 in HSE06 were 0.12 to 2.3 eV where the measured activation energy is under 0.09, so a high one doesn't show that the real capture is slow."], "members": [{"member": "(+1/0)", "note": "Its own record has further notes.", "HSE06": 0.0}, {"member": "(0/-1)", "note": "Its own record has further notes. HSE06's is not found, as the level stops moving. DD-r²SCAN's rests on an extended curve.", "DD-r²SCAN": 0.05}, {"member": "(-1/-2)", "note": "Its own record has further notes. HSE06's is 0.9 to over 2.5, by where the extension begins. r²SCAN's rests on an extended curve. In HSE06 the range of the hole's barrier includes an extension from a point at which two orbitals seem to mix, which tends to be too high."}]}]}